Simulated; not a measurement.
{"formula": "ScNi2P2", "space_group": "P4/nmm", "property": "plasma frequency and Fermi velocity", "method": {"name": "r²SCAN", "program": "The DFT code and BoltzTraP2 26.3.1", "known_error": "In our tests on 28 metals, its plasma frequencies missed the measured ones by 13% in the median and were mostly too high, most of all in the magnets Fe and FeSn, at 1.7 and 2.6 times the measured."}, "notes": ["BoltzTraP2 interpolated the bands from 2439 irreducible k-points. The sums over the Fermi surface are at 300 K, without spin–orbit coupling. The plasma frequency is Drude's, unscreened. All electrons are taken to have one mean free path λ, which isn't calculated. Correlations that make electrons heavier are left out."], "caution": "The crystal's structure or ground state is in some doubt; see the notes after the results.", "structure": {"origin_choice": 2, "cell": {"a": 3.847, "c": 8.944}, "sites": [["Sc", "2c", 0.25, 0.25, 0.2504], ["Ni", "2a", 0.75, 0.25, 0], ["Ni", "2c", 0.25, 0.25, 0.6231], ["P", "2b", 0.75, 0.25, 0.5], ["P", "2c", 0.25, 0.25, 0.8672]], "relaxed_in": "r²SCAN", "starting_structure": "a calculated one from the Alexandria database"}, "values": {"plasma_frequency_eV": 3.86, "rms_fermi_velocity_1e5_m_per_s": 4.78, "resistivity_times_mean_free_path_1e-16_ohm_m2": 16.5, "lowest_plasma_frequency_eV": 3.15, "highest_plasma_frequency_eV": 4.17, "resistivity_times_mean_free_path_along_best_axis_1e-16_ohm_m2": 13.8, "resistivity_times_mean_free_path_along_worst_axis_1e-16_ohm_m2": 27.0}, "ground_state": {"method": "r²SCAN", "program": "dft", "energy_above_hull_meV_per_atom": 80, "magnetic_order": "none"}, "notes_on_the_results": {"notes": ["The plasma frequency is 4.17 eV in the ab plane and 3.15 along c, with a root mean square of 3.86. On their own k-mesh, these sums have 0.33 states per eV and atom at the Fermi level.", "The resistivity times λ is 13.8 × 10⁻¹⁶ Ω m² in the ab plane and 27.0 along c, with a harmonic mean of 16.5.", "The remaining notes are on the crystal's structure and ground state.", "Another structure of this formula, one built by analogy with a form of YNi₂P₂, in space group I4/mmm, lies 74 meV per atom below the crystal."]}, "run_times": {"this_property": ["r²SCAN single point with band energies (10 atoms, 294 k-points, bands at 72 k-points): 16 s on 4 vCPUs (Intel Xeon).", "r²SCAN single point with band energies, 9 runs (10 atoms, 294 k-points): from 7 s (bands at 147 k-points) to 29 s (bands at 1,219 k-points) on 16 vCPUs, summing to 2.6 min.", "BoltzTraP2, band interpolation and Boltzmann transport, 5 runs (10 atoms): from 3 s (6 bands, 72 irreducible k-points) to 48 s (6 bands, 2,439 irreducible k-points) on 4 vCPUs (AMD EPYC), summing to 67 s.", "Together these used 47 vCPU-minutes."]}}